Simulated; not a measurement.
{"formula": "Sr2Ru3O10", "space_group": "P-1", "property": "electric field gradients and quadrupole couplings", "method": {"name": "r²SCAN", "program": "dft", "known_error": "In our tests on 74 crystals, none a known magnet or with a U, 83 quadrupole couplings lay typically 10% from the measured ones, but small ones can be far off, and in four salts with nearly degenerate d orbitals Fe's Mössbauer splittings were mostly 1.6 to 3 times too large."}, "notes": ["The gradients are for atoms at rest. Vzz is the tensor's principal value of largest size. A coupling is the size of eQVzz/h, for the isotope's tabulated quadrupole moment Q (Stone, IAEA, INDC(NDS)-0833, 2021). A site's number counts its element's sites in the structure's order.", "The gradients are those of the magnetic state, whose order, uneven filling of the orbitals or slight distortion can give a site a gradient or an asymmetry that the structure's symmetry forbids. Where it makes a site's atoms differ, the largest is given. An NQR line leaves out the hyperfine field of that order, which would split it.", "The remaining notes are on the crystal's structure and ground state.", "r²SCAN can choose the wrong magnetic order, or give one to a crystal that really has none."], "caution": "Some of these results are doubtful; see the notes after them.", "values": {"sites": {"Sr": {"Vzz_1e21_V_per_m2": -7.84, "asymmetry": 0.86, "isotope": "87Sr", "quadrupole_coupling_size_MHz": 57.8, "highest_NQR_line_MHz": 9.04}, "Ru1": {"Vzz_1e21_V_per_m2": 7.5, "asymmetry": 0.32, "isotope": "101Ru", "quadrupole_coupling_size_MHz": 83.4, "highest_NQR_line_MHz": 24.5}, "Ru2": {"Vzz_1e21_V_per_m2": -5.62, "asymmetry": 0.92, "isotope": "101Ru", "quadrupole_coupling_size_MHz": 62.5, "highest_NQR_line_MHz": 16.8}, "O1": {"Vzz_1e21_V_per_m2": -5.28, "asymmetry": 0.73, "Vzz_axis": "along c", "isotope": "17O", "quadrupole_coupling_size_MHz": 3.27, "highest_NQR_line_MHz": 0.904}, "O2": {"Vzz_1e21_V_per_m2": 3.99, "asymmetry": 0.61, "Vzz_axis": "along c", "isotope": "17O", "quadrupole_coupling_size_MHz": 2.47, "highest_NQR_line_MHz": 0.696}, "O3": {"Vzz_1e21_V_per_m2": 7.54, "asymmetry": 0.32, "Vzz_axis": "at 31° to its shortest bond (to Ru)", "isotope": "17O", "quadrupole_coupling_size_MHz": 4.67, "highest_NQR_line_MHz": 1.37}, "O4": {"Vzz_1e21_V_per_m2": 7.39, "asymmetry": 0.25, "Vzz_axis": "at 32° to its shortest bond (to Ru)", "isotope": "17O", "quadrupole_coupling_size_MHz": 4.57, "highest_NQR_line_MHz": 1.36}, "O5": {"Vzz_1e21_V_per_m2": -6.79, "asymmetry": 0.42, "Vzz_axis": "along c", "isotope": "17O", "quadrupole_coupling_size_MHz": 4.2, "highest_NQR_line_MHz": 1.22}}}, "structure": {"cell": {"a": 5.873, "b": 6.193, "c": 6.404, "alpha": 75.56, "beta": 89.77, "gamma": 62.87}, "sites": [["Sr", "2i", 0.3208, 0.3408, 0.8522], ["Ru", "1a", 0, 0, 0], ["Ru", "2i", 0.2526, 0.9964, 0.5002], ["O", "2i", 0.1112, 0.7607, 0.5566], ["O", "2i", 0.1434, 0.6638, 0.0792], ["O", "2i", 0.259, 0.9994, 0.1972], ["O", "2i", 0.2714, 0.974, 0.8086], ["O", "2i", 0.3807, 0.2419, 0.4621]], "relaxed_in": "r²SCAN", "starting_structure": "a calculated one from the Materials Project"}, "ground_state": {"method": "r²SCAN", "program": "dft", "energy_above_hull_meV_per_atom": 80, "magnetic_order": "antiferromagnetic"}, "notes_on_the_results": {"notes": ["By Löwdin's projections, O3's p orbital along the axis of Vzz holds 1.51 electrons, and the two across it 1.69 each on average; O4's p orbital along the axis of Vzz holds 1.51 electrons, and the two across it 1.69 each on average; O5's p orbital along the axis of Vzz holds 1.70 electrons, and the two across it 1.55 each on average. These counts move charge from anions to cations, so they compare only between sites with like neighbours, and to about 0.03 electron. So small an imbalance says little about the gradient.", "Where the asymmetry is near 1, Vzz's sign and axis say little.", "The remaining notes are on the crystal's structure and ground state.", "The crystal's relaxation began in space group C2/m with 15 atoms in the primitive cell, and didn't keep that symmetry.", "Without a U, the gap in r²SCAN of a compound with moments on an open d shell can be several times too narrow.", "The ground state leaves out spin–orbit coupling, which is strong on Ru, and can change or remove the moments, and with them the order and any gap."]}, "run_times": {"this_property": ["r²SCAN single point with electric field gradients (30 atoms, 100 k-points, spin-polarised): 40 s on 16 vCPUs (AMD EPYC).", "r²SCAN single point (30 atoms, 100 k-points, spin-polarised): 2.1 min on 16 vCPUs (Intel Xeon).", "Together these used 45 vCPU-minutes."]}}